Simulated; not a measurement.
{"formula": "AcHTe", "space_group": "P-6m2", "property": "spin–orbit splittings at the band edges", "method": {"name": "r²SCAN with spin–orbit coupling", "program": "dft", "known_error": "In our tests on 11 semiconductors with no atom heavier than tellurium, r²SCAN's split-off energies were typically 5% under the measured ones (in Carrier and Wei, arXiv:cond-mat/0403409), while its gaps are usually too narrow, and its spin splittings have had only one test against measurement (Sakano et al., arXiv:1205.3005)."}, "notes": ["The bands, and so the gap, were made self-consistent with spin–orbit coupling, with no atom moved.", "Coordinates of k are in the reciprocal axes of the conventional cell.", "The remaining notes are on the crystal's structure and ground state.", "The gap in r²SCAN+rVV10 is typically 20 to 30% too narrow, by our tests.", "With spin–orbit coupling a gap in r²SCAN+rVV10 is usually too narrow, so it needn't be nearer the real one than the gap without."], "structure": {"cell": {"a": 4.383, "c": 4.573}, "sites": [["Ac", "1a", 0, 0, 0], ["H", "1c", "1/3", "2/3", 0], ["Te", "1f", "2/3", "1/3", 0.5]], "relaxed_in": "r²SCAN+rVV10", "starting_structure": "a calculated one from the Alexandria database"}, "values": {"r²SCAN_gap_without_the_coupling_eV": 2.52, "r²SCAN_gap_with_the_coupling_eV": 2.33, "valence_top_at": "near k = (0, 0, 0.44)", "conduction_bottom_at": "Γ", "valence_split_off_energy_eV": 0.63, "valence_spin_splitting_meV": 21, "valence_spin_splitting_coefficient_α_eV_Å": 0.13, "conduction_spin_splitting_meV": 0, "conduction_spin_splitting_coefficient_α_eV_Å": "under 0.05"}, "ground_state": {"method": "r²SCAN+rVV10", "program": "dft", "energy_above_hull_meV_per_atom": 0, "magnetic_order": "none"}, "notes_on_the_results": {"notes": ["Without the coupling, the valence edge at A has three levels within 37 meV. With it, the second pair of levels there lies 56 meV lower than the first, and the third 655 meV lower. That fits one threefold level which the crystal field has split, with a split-off energy of 626 meV, though the levels' orbitals weren't examined.", "Without the coupling, the conduction edge isn't a threefold level that lies clear of the other bands, so it gets no split-off energy.", "Spins at the valence edge: the band's two branches lie 21 meV apart. The edge lies 0.086 Å⁻¹ from A, where time reversal makes them meet, and 5.8 meV higher than the band there. Near A they part by 2αk, with a linear coefficient α of 0.13 eV Å along [0 0 1] and next to nothing across it. The two branches carry next to no spin.", "Spins at the conduction edge: the band's two branches lie within 1 meV of each other. Near Γ they have no splitting that is linear in k, or one with a coefficient under 0.05 eV Å."]}, "run_times": {"this_property": ["r²SCAN single point, 2 runs (3 atoms): 5 s (135 k-points) and 5 s (648 k-points) on 4 vCPUs (Intel Xeon).", "r²SCAN single point with band energies, 3 runs (3 atoms, 135 k-points): from 4 s (bands at 18 k-points) to 9 s (bands at 88 k-points) on 4 vCPUs (Intel Xeon), summing to 18 s.", "r²SCAN+SOC single point with band energies (3 atoms, 135 k-points, with a search for the band edges over many further k-points): 54 s on 4 vCPUs (Intel Xeon).", "Together these used 5.5 vCPU-minutes."]}}